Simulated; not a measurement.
{"formula": "CuAl2", "space_group": "I4/mcm", "property": "the elastic constants, and the bulk, shear and Young's moduli", "method": {"name": "small strains, starting from the crystal as relaxed in r²SCAN+D3", "program": "our DFT code", "run_in": "r²SCAN+D3", "as_run": ["Our DFT code strained the relaxed crystal, in r²SCAN+D3."], "in_general": "The cell is strained slightly along each independent direction, its atoms are relaxed, and the elastic constants are read from the stresses, in the ground state's own method and magnetic order. The moduli are Hill's means for a dense polycrystal at 0 K. They say how a perfect crystal gives at first, and nothing of when it yields or breaks. Our DFT code, VASP or ABINIT gives the forces and stresses, and our own scripts fit the constants to them. Outside our DFT code they also relax the atoms, and they correct VASP's stress for its cutoff."}, "notes": ["Our DFT code strained the relaxed crystal, in r²SCAN+D3."], "structure": {"cell": {"a": 5.959, "c": 4.772}, "sites": [["Cu", "4a", 0, 0, 0.25], ["Al", "8h", 0.1591, 0.6591, 0]], "relaxed_in": "r²SCAN+D3", "starting_structure": "a measured one from the Crystallography Open Database"}, "values": {"bulk_modulus_in_GPa": 120, "shear_modulus_in_GPa": 46, "Young's_modulus_in_GPa": 124}, "notes_on_the_results": {"notes": ["Elastic constants in GPa (atoms relaxed under strains of about 2%, x along a and y in the plane of a and b): C₁₁ = 205, C₁₂ = 86.4, C₁₃ = 70.5, C₃₃ = 218, C₄₄ = 31.1, C₆₆ = 50.6.", "A polycrystal, by Hill's mean: bulk modulus 120 GPa, shear modulus 46.5 GPa, Young's modulus 124 GPa, Poisson's ratio 0.33."]}, "run_times": {"this_calculation": ["Our DFT code, r²SCAN+D3 relaxation in a fixed cell for the elastic constants, 4 runs (6 atoms, 14×14×14 k-mesh): from 14 s (3 steps) to 48 s (4 steps) on 16 vCPUs (AMD EPYC), summing to 1.8 min."]}}